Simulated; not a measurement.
{"formula": "Tl2TeI6", "space_group": "P2_1/c", "property": "band gap under pressure", "method": {"name": "r²SCAN+rVV10, from cells of slightly less and more volume with the shape and atoms relaxed, at 0 K", "program": "dft", "known_error": "In our tests of r²SCAN on nine mostly stiff crystals without moments, the gap's dE/d ln V was on average 1.0 eV from the measured one and its dE/dP 7 meV per GPa, though a soft crystal's error per GPa can be many times that."}, "notes": ["The slopes leave out spin–orbit coupling, which can change them.", "The remaining notes are on the crystal's structure and ground state.", "Without spin–orbit coupling, the gap in r²SCAN+rVV10 of a halide of Tl or Pb is typically about 10% too narrow.", "With spin–orbit coupling a gap in r²SCAN+rVV10 is usually too narrow, so it needn't be nearer the real one than the gap without."], "caution": "The crystal's structure or ground state is in some doubt; see the notes after the results.", "structure": {"cell": {"a": 7.682, "b": 8.34, "c": 13.541, "beta": 123.75}, "sites": [["Tl", "4e", 0.2903, 0.096, 0.753], ["Te", "2a", 0, 0, 0], ["I", "4e", 0.1619, 0.0061, 0.2553], ["I", "4e", 0.2266, 0.6947, 0.0394], ["I", "4e", 0.3616, 0.1917, 0.0443]], "relaxed_in": "r²SCAN+rVV10", "starting_structure": "a measured one from the Crystallography Open Database"}, "values": {"gap_slope_with_pressure_meV_per_GPa": -127, "gap_slope_with_log_volume_eV": 2.07, "least_direct_gap_slope_with_log_volume_eV": 2.28, "hydrostatic_bulk_modulus_GPa": 16.3}, "ground_state": {"method": "r²SCAN+rVV10", "program": "dft", "energy_above_hull_meV_per_atom": 0, "band_gap_eV": 1.67, "band_gap_with_spin_orbit_eV": 1.47, "magnetic_order": "none"}, "notes_on_the_results": {"notes": ["With 2% less and more volume (steps of 0.02 in ln V), and the shape and atoms relaxed, the pressure changes by +0.35 and −0.30 GPa, which is a bulk modulus of 16.3 GPa. Each 1% of volume changes a by 0.37%, b by 0.48% and c by 0.23%, and the angles too.", "The r²SCAN+rVV10 gap changes by −41 meV when squeezed and by +42 meV when stretched, so dE/d ln V is 2.07 eV and dE/dP is −127.1 meV per GPa.", "The least direct gap changes by −45 meV when squeezed and by +46 meV when stretched, so its dE/d ln V is 2.28 eV and its dE/dP is −140.0 meV per GPa.", "The remaining notes are on the crystal's structure and ground state.", "Only estimates put some other structures of this formula higher, so one may still be lower. They rest partly on a stored DFT result in the DFT code's r²SCAN+rVV10, and partly on a structure that a learned potential relaxed, and DFT didn't.", "The ground state's band edges weren't searched for again with spin–orbit coupling, so its gap with that may be too wide."]}, "run_times": {"this_property": ["r²SCAN+rVV10 relaxation in a fixed cell, 9 runs (18 atoms, 60 k-points): from 11 s (1 step) to 76 s (3 steps) on 16 vCPUs, summing to 7.0 min.", "r²SCAN+rVV10 single point with band energies, 3 runs (18 atoms, 18 k-points): from 8 s (bands at 24 k-points) to 28 s (bands at 50 k-points) on 16 vCPUs, summing to 55 s.", "Together these used 2.1 vCPU-hours."]}}